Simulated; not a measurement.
{"film": "amorphous Ga–Zn oxide (Ga:Zn = 1:5)", "defect": "one H in an oxygen vacancy", "series": "Single H atoms in oxygen vacancies in amorphous Ga–Zn oxide (Ga:Zn = 1:5), from site to site", "method": "Plane-wave PAW DFT in our DFT code, at the one k-point (¼, ¼, ¼) and at the film's own fixed lattice. r²SCAN found the structures, with the middle of a smooth cutoff at 330 eV in the searches and then at 540 eV. HSE06, DD-PBE0 and HISS are single points at those structures, at 510 eV. DD-PBE0 has 1/ε∞ = 0.288 of exact exchange, by the film's calculated ε∞, and HISS is a double range-separated hybrid. An even number of electrons was relaxed without spin, and then tested for a lower magnetic state in r²SCAN, but in the hybrids only at saddles with a narrow gap. \"HSE06, relaxed\" is no single point, but has each structure converged again in HSE06. At each charge DFT relaxed starting structures about the site, and for a full shell that stayed there a learned potential proposed more. The lowest form at the site was taken, which needn't be the lowest in the cell. Where hops were searched, it then settled, step by step, into any lower minimum that it reaches with its electrons kept, either over less than 0.2 eV or, if that minimum is no hop away, by a way no higher than its lowest hop. Values are for the settled form unless they say otherwise. Only forms with the H on metal were searched, and a hydroxyl beside trapped electrons may lie lower. Further electrons count as the defect's if a metal within 4.2 Å of the H has a good share of them, so their trap may be a new bond beside it. Some starts at −1 moved metals or an O by 1 to 3 Å to make room for one, and how fast such a form arises is unknown. The learned potential followed up only the first round of those starts, and only where that gave a new or lower form. A formation energy has the Fermi level at the conduction edge, counts O from ½O₂ and H from ½H₂ at rest, and has Kumagai and Oba's correction for a charge's images. A level (q/q′) is the Fermi level at which those charges tie. Levels are counted from the same method's conduction edge in the perfect cell, with its atoms at rest, so a negative one is in the gap and a positive one in the band. That edge is at Γ, from a 2×2×2 mesh. Electrons that spread over more than a quarter of the atoms are the band's, and give no value. Atoms' shares and charges, lengths and harmonic wavenumbers are r²SCAN's. A free energy adds the ideal gas and three modes for each atom that comes or goes, and no other change in the film's vibrations or edges. To see whether the glass itself had relaxed, each full shell's form was undone, with any missing O put back in the best of up to 25 holes. A form one hop away wasn't, and may include such a gain. It's the end of one of the lowest few hops, and others may end lower. In, Ga and Zn count as bonded to O within 2.65, 2.35 and 2.5 Å, and to H within 2.45, 2.2 and 2.25. A bond to O is broken or made if it passes that by 0.15 Å on both sides. Coordinates are in Å from the O, the vacant site, the H or the middle of two H.", "film's_making": "The film is modelled by 7 cubic, periodic and stoichiometric cells of 150 atoms, with no surface and no hydrogen of their own. A learned potential cooled each from a melt, at 30 K/ps from 1,900 to 700 K, at no pressure. Most compositions were cooled more slowly, but those like this one then tend to crystallise. 1 more of this film's cells was dropped for beginning to crystallise. r²SCAN relaxed the cells to zero pressure, though a cube keeps a shear stress of about 1 GPa, and aged them: it put a vacancy (neutral, and +2) or a proton at each O, or a hydride beside each metal atom, relaxed, undid that and relaxed again, and kept any form that was over 0.04 eV lower with no O–O or metal–metal bond. A wider search can still find lower ones. A sputtered or ALD film isn't made so, and its structure may differ.", "known_errors": "At 34 sites r²SCAN's search was repeated with twice the effort and another seed. Of their 60 forms, 49 kept their energy within 0.05 eV. Seven came out lower, by up to 0.4 eV (about 30% of r²SCAN's gap), and four higher, by up to 0.75. Forms in five compositions were relaxed again in cells eight times as large, in r²SCAN at the lower cutoff and with no new search. Some bare vacancies then gave their electrons to the band, and fell by 0.4 to 1.5 eV (30% of r²SCAN's gap or more), so the small cell can hold forms that a film wouldn't. They were all three neutral ones whose filled level lay within 0.3 eV of the conduction edge, three of 13 from there to 0.7, and seven of nine at +1 within 0.6, but none of 13 deeper forms. With electrons kept at the defect, 39 levels moved by 0.05 eV (root mean square; 4% of that gap), and 81 formation energies by 0.06, but 20 others, in which more than five atoms move over 0.5 Å, by 0.18 (15%). At the same structures, 16 r²SCAN levels differed in VASP by 0.04 eV, and 40 formation energies by 0.07 (root mean squares; 3 and 5% of the gap). From each method's conduction edge, 29 levels lay on average 0.57 eV higher in r²SCAN than in the RPA with G₀W₀'s edge, and 0.40 higher in HSE06 (19 and 14% of G₀W₀'s gap). DD-PBE0's and HISS's differed from the RPA's by 2 and 5% of it (root mean squares), though their gaps are 17% wider. Those tests were made before starts that rearrange the film were added at −1. With about twice the starts, that form's energy then stayed within 0.05 eV at 11 of 16 sites, fell at two, by up to 0.7 eV (about half of r²SCAN's gap), and rose at three, by up to 0.5. In cells eight times as large, 20 forms with two electrons trapped beside one H were relaxed again too. Five of the nine whose filled level lay over r²SCAN's conduction edge or within 0.3 eV of it gave them to the band, but none of 11 deeper ones. With their electrons kept, their levels moved by 0.05 eV (root mean square; 3% of r²SCAN's gap). ", "lab_check": "We found no measured thermodynamic level or formation energy of this defect in an amorphous film, so those and their trends with composition are unchecked. In crystalline ZnO, r²SCAN makes H on an O site a shallow donor, as is observed. Five of hydrogen's harmonic wavenumbers in crystalline ZnO and In₂O₃ were 5.3% from measured ones in r²SCAN (root mean square, with the stretches' anharmonicity taken out), which just misses our bar of 5%. This defect's two were 8% low and 5% high. HSE06's gap of amorphous InGaZnO₄ is 21% under measured ones, and DD-PBE0's and HISS's are 8 to 9% over.", "cell": {"atoms": "Ga12 Zn60 O78", "side_Å": 12.24, "film's_density_g/cm³": 5.27}, "site": "cell 6, site 113 (GaZn3), an O that was chosen at random, apart from its cell's others", "that_O_in_the_perfect_film": {"its_metals_(and_how_many_O_each_has)": "Ga at 1.86 Å (4 O), Zn at 2.01 Å (4 O), Zn at 2.05 Å (4 O), Zn at 2.16 Å (4 O)", "Bader_charge_e": -1.32, "electron's_potential_energy_over_the_mean_at_O_eV": -0.16, "atoms_within_3.5_Å_xyz": "O 0.00 0.00 0.00; Ga -0.59 1.71 -0.43; Zn 0.85 -0.47 1.76; Zn -1.92 -0.67 -0.24; Zn 1.07 -1.70 -0.80; O 0.86 -2.36 0.98; O -2.39 1.22 -0.53; O 0.19 2.06 -2.03; O 2.34 -0.64 -1.85; Zn 1.27 0.70 -2.81; O -2.45 -1.47 1.42; O -0.36 -0.01 3.19; O -0.13 3.24 0.52; O 2.78 -0.66 1.63; Zn 3.30 -0.03 -0.14; Zn -0.90 -2.75 1.66; O -2.16 -1.85 -1.75"}, "cell's_gap_eV": {"r²SCAN": 1.38, "HSE06": 2.57, "DD-PBE0": 3.63, "HISS": 3.46, "HSE06, relaxed": 2.59}, "calculated_static_permittivity_in_the_correction": 11.1, "charges": [{"charge": "+1", "starting_structures": "28", "hydrogen_is": "H on metal", "hydrogen": [{"nearest_O_Å": 2.596, "its_metals": "Ga at 1.61 Å (3 O), Zn at 1.78 Å (4 O)", "Bader_charge_e": -0.45}], "from_the_chosen_site_Å": 1.57, "film's_change": {"furthest_move": "O by 1.38 Å", "move_over_0.5_Å": "5 O and 4 Zn", "bonds_broken": "5 Zn–O", "bonds_made": "5 Zn–O"}, "atoms_within_3.5_Å_xyz": "H 0.00 0.00 0.00; Ga -1.31 0.73 -0.58; Zn -0.08 -1.28 1.23; O 0.89 0.16 2.43; O -0.96 0.62 -2.39; O -0.88 -2.62 -0.01; Zn 2.44 -1.26 -0.59; Zn 1.72 1.67 1.54; O 2.79 0.39 0.44; O -1.46 2.47 -0.10; O -2.87 -0.15 -0.12; O 1.70 -2.22 1.00; O -1.39 -1.11 2.69; O 1.46 -1.82 -2.31; Zn 0.32 -0.48 -3.24; Zn 0.29 -3.03 -1.41; Zn -2.71 -1.97 -0.65; Zn 2.54 -0.92 2.18", "H's_wavenumbers_cm⁻¹": [1766, 954, 632], "formation_energy_eV": {"r²SCAN": 2.71, "HSE06": 2.86, "DD-PBE0": 3.33, "HISS": 3.38, "HSE06, relaxed": 2.87}, "of_which_the_images'_correction_in_r²SCAN_eV": 0.05, "to_add_for_a_free_energy_eV": {"note": "Those two gases can't be in equilibrium together. In H₂, water sets a far lower potential for O, which wasn't calculated."}}, {"charge": "0", "starting_structures": "5, of which 2 gave electrons to the conduction band and 1 trapped their charge elsewhere in the film", "hydrogen_is": "H on metal", "hydrogen": [{"nearest_O_Å": 2.6, "its_metals": "Zn at 1.71 Å (3 O), Zn at 1.72 Å (3 O)", "Bader_charge_e": -0.47}], "trapped_electrons": {"of_the_highest_filled_level": "Ga with 3 O has 24% (and gains 0.47 e), Zn with 3 O has 14% (and gains 0.19 e)", "closest_of_those_metals": "Ga–Zn at 2.92 Å, against 3.41 in the perfect film"}, "from_the_chosen_site_Å": 1.1, "film's_change": {"furthest_move": "O by 1.00 Å", "move_over_0.5_Å": "1 O"}, "trapped_electrons'_Kohn–Sham_level_eV": {"r²SCAN": -0.33, "HSE06": -1.03, "DD-PBE0": -2.01, "HISS": -1.67, "HSE06, relaxed": -0.97}, "formation_energy_eV": {"r²SCAN": 4.37, "HSE06": 4.26, "DD-PBE0": 4.31, "HISS": 4.59, "HSE06, relaxed": 4.25}}, {"charge": "−1", "starting_structures": "72, of which 39 gave electrons to the conduction band and 8 went to another place or bonding", "hydrogen_is": "H on metal", "hydrogen": [{"nearest_O_Å": 2.425, "its_metals": "Zn at 1.69 Å (3 O), Zn at 1.74 Å (3 O)", "Bader_charge_e": -0.49}], "trapped_electrons": {"of_the_highest_filled_level": "Ga with 3 O has 21% (and gains 0.71 e), Zn with 3 O has 18% (and gains 0.41 e)", "closest_of_those_metals": "Ga–Zn at 2.46 Å, against 3.41 in the perfect film"}, "from_the_chosen_site_Å": 1.44, "film's_change": {"furthest_move": "O by 0.98 Å", "move_over_0.5_Å": "1 O and 1 Ga"}, "atoms_within_3.5_Å_xyz": "H 0.00 0.00 0.00; Zn 1.31 -1.03 0.29; Zn -1.53 -0.03 0.84; Ga -0.58 -1.34 -1.87; O -1.98 -1.26 -0.62; Zn 1.54 1.41 -1.49; Ga 0.12 2.27 1.31; O 0.27 0.15 -2.64; O 0.37 -2.54 -0.74; O 0.42 2.62 -0.52; O 2.71 0.05 -0.63; O 1.17 -1.40 2.16; O -1.70 1.75 1.58; Zn 1.25 0.58 2.70; O -2.08 -0.84 2.54", "H's_wavenumbers_cm⁻¹": [1482, 981, 778], "trapped_electrons'_Kohn–Sham_level_eV": {"r²SCAN": -0.17, "HSE06": -0.85, "DD-PBE0": -1.79, "HISS": -1.38, "HSE06, relaxed": -0.86}, "formation_energy_eV": {"r²SCAN": 4.47, "HSE06": 4.07, "DD-PBE0": 3.69, "HISS": 4.1, "HSE06, relaxed": 4.04}, "of_which_the_images'_correction_in_r²SCAN_eV": 0.13, "to_add_for_a_free_energy_eV": {"note": "Those two gases can't be in equilibrium together. In H₂, water sets a far lower potential for O, which wasn't calculated."}}], "level_(+1/−1)_from_the_conduction_edge_eV": {"r²SCAN": 0.88, "HSE06": 0.6, "DD-PBE0": 0.18, "HISS": 0.36, "HSE06, relaxed": 0.59}, "stable_charge_at_the_conduction_edge,_before_any_hop": {"r²SCAN": "+1", "HSE06": "+1", "DD-PBE0": "+1", "HISS": "+1", "HSE06, relaxed": "+1"}, "those_methods_agree_on_it": true, "formation_energy_of_this_site's_vacancy_with_no_H,_before_any_settling_elsewhere,_by_charge_eV": {"+2": {"r²SCAN": 3.8, "HSE06": 4.2, "DD-PBE0": 5.17, "HISS": 5.3, "HSE06, relaxed": 4.22}, "0": {"r²SCAN": 3.45, "HSE06": 3.3, "DD-PBE0": 3.38, "HISS": 3.72, "HSE06, relaxed": 3.3}}, "energy_of_filling_it_from_H₂,_for_each_H,_with_electrons_at_the_conduction_edge_eV": {"from charge 0 to +1": {"r²SCAN": -0.74, "HSE06": -0.44, "DD-PBE0": -0.05, "HISS": -0.34, "HSE06, relaxed": -0.43}, "from charge +2 to +1": {"r²SCAN": -1.08, "HSE06": -1.34, "DD-PBE0": -1.83, "HISS": -1.92, "HSE06, relaxed": -1.35}}, "notes": ["At charge 0, in r²SCAN, the highest filled level lies over the conduction edge or within 0.6 eV of it, so in a larger cell the band may take its electrons.", "At charge −1, in r²SCAN, the highest filled level lies over the conduction edge or within 0.3 eV of it, so in a larger cell the band may take its electrons."], "note_on_the_runs": "A run of rough relaxations has up to four, with the time of all and the steps of the longest.", "run_times": ["rough r²SCAN relaxations of a search, in our DFT code, 42 runs (150 atoms): 62 to 2,047 s each on 4 vCPUs (AMD EPYC, Intel Xeon).", "relaxations with a learned potential, and not DFT, 2 runs (150 atoms): 5 to 7 s each on one shared H100.", "r²SCAN relaxation and single point, in our DFT code, 5 runs (150 atoms): 115 to 641 s each on 8 vCPUs (AMD EPYC, Intel Xeon).", "single points in HSE06, DD-PBE0, HISS, with the search for lower states, in our DFT code, 4 runs (150 atoms): 44 to 143 s each on one H100.", "HSE06 relaxation and single point, in our DFT code, 4 runs (150 atoms): 18 to 56 s each on one H100.", "r²SCAN force constants by finite differences, in our DFT code, 3 runs (150 atoms): 163 to 472 s each on 8 vCPUs (AMD EPYC, Intel Xeon).", "the molecule O₂ in each method, in our DFT code (2 atoms): 270 s on 8 vCPUs (AMD EPYC).", "the molecule H₂ in each method, in our DFT code (2 atoms): 46 s on one H200.", "single points in r²SCAN, HSE06, DD-PBE0, HISS, with the search for lower states, in our DFT code (150 atoms): 99 s on one H100.", "single points in HSE06, with the search for lower states, in our DFT code (150 atoms): 33 s on one H100."]}